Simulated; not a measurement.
{"formula": "YMgRh4Al2", "space_group": "P4/mmm", "property": "plasma frequency and Fermi velocity", "method": {"name": "r²SCAN", "program": "The DFT code and BoltzTraP2 26.3.1", "known_error": "In our tests on 28 metals, its plasma frequencies missed the measured ones by 13% in the median and were mostly too high, most of all in the magnets Fe and FeSn, at 1.7 and 2.6 times the measured."}, "notes": ["BoltzTraP2 interpolated the bands from 396 irreducible k-points. The sums over the Fermi surface are at 300 K, without spin–orbit coupling. The plasma frequency is Drude's, unscreened. All electrons are taken to have one mean free path λ, which isn't calculated. Correlations that make electrons heavier are left out."], "structure": {"cell": {"a": 4.399, "c": 6.262}, "sites": [["Y", "1a", 0, 0, 0], ["Mg", "1d", 0.5, 0.5, 0.5], ["Rh", "4i", 0, 0.5, 0.264], ["Al", "1b", 0, 0, 0.5], ["Al", "1c", 0.5, 0.5, 0]], "relaxed_in": "r²SCAN", "starting_structure": "a calculated one from the Open Quantum Materials Database"}, "values": {"plasma_frequency_eV": 3.98, "rms_fermi_velocity_1e5_m_per_s": 6.08, "resistivity_times_mean_free_path_1e-16_ohm_m2": 21.4, "lowest_plasma_frequency_eV": 3.86, "highest_plasma_frequency_eV": 4.21, "resistivity_times_mean_free_path_along_best_axis_1e-16_ohm_m2": 19.1, "resistivity_times_mean_free_path_along_worst_axis_1e-16_ohm_m2": 22.8}, "ground_state": {"method": "r²SCAN", "program": "dft", "energy_above_hull_meV_per_atom": 75, "magnetic_order": "none"}, "notes_on_the_results": {"notes": ["The plasma frequency is 3.86 eV in the ab plane and 4.21 along c, with a root mean square of 3.98. On their own k-mesh, these sums have 0.25 states per eV and atom at the Fermi level.", "The resistivity times λ is 22.8 × 10⁻¹⁶ Ω m² in the ab plane and 19.1 along c, with a harmonic mean of 21.4."]}, "run_times": {"this_property": ["r²SCAN single point with band energies, 2 runs (8 atoms, 392 k-points): 14 s (bands at 75 k-points) and 16 s (bands at 168 k-points) on 4 vCPUs (AMD EPYC).", "r²SCAN single point with band energies, 3 runs (8 atoms, 392 k-points): from 6 s (bands at 396 k-points) to 11 s (bands at 320 k-points) on 16 vCPUs (AMD EPYC), summing to 26 s.", "BoltzTraP2, band interpolation and Boltzmann transport, 3 runs (8 atoms): from 9 s (7 bands, 168 irreducible k-points) to 11 s (6 bands, 75 irreducible k-points) on 4 vCPUs (AMD EPYC), summing to 30 s.", "Together these used 11 vCPU-minutes."]}}